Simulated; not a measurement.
{"formula": "Li2IrO3", "space_group": "C2/m", "property": "the electronic and static permittivities, Born charges and optical vibrations at Γ", "method": {"name": "the dielectric response, starting from the crystal as relaxed in revPBE", "program": "our DFT code", "as_run": ["Our DFT code calculated the response to a field and the vibrations at Γ by perturbation theory in revPBE, for the relaxed crystal."], "in_general": "Perturbation theory gives the electronic permittivity and, except in most magnets, the Born charges. Where it can't take the ground state's functional, another stands in. Harmonic vibrations give the ions' part. Against measurements, r²SCAN's electronic permittivity was typically 5% off (HSE06's 2%), at worst 31% high or 66% low, and the top frequency 3%. Across 120 crystals, r²SCAN's static permittivity was typically 4% off below 20, and 21% above. Our DFT code gives the electrons' response and force constants. A repeat uses VASP. Our own scripts take slopes where runs give only forces or Berry phases, impose symmetry and sum rules, find the modes, and apply Gonze and Lee's formulas.", "caveats": ["In our tests r²SCAN's ε∞ was 7% above measurement in GaAs, but 29% in Cu₂O, whose band edge has d states."]}, "notes": ["Our DFT code calculated the response to a field and the vibrations at Γ by perturbation theory in revPBE, for the relaxed crystal."], "caution": "Some of these results are doubtful; see the notes after them.", "values": {"electronic_permittivity": null, "static_permittivity": null, "refractive_index": null, "birefringence": null, "lowest_optical_vibration_at_Γ_in_cm⁻¹": null, "highest_vibration_at_Γ_without_the_longitudinal_shift_in_cm⁻¹": null, "highest_vibration_at_Γ_with_the_longitudinal_shift_in_cm⁻¹": null}, "structure": {"cell": {"a": 5.383, "b": 8.557, "c": 5.292, "beta": 110.77}, "sites": [["Li", "2a", 0, 0, 0], ["Li", "2d", 0, 0.5, 0.5], ["Li", "4g", 0, 0.3372, 0], ["Ir", "4h", 0, 0.1554, 0.5], ["O", "4i", 0.2555, 0, 0.7604], ["O", "8j", 0.2561, 0.1752, 0.283]], "relaxed_in": "revPBE", "starting_structure": "a calculated one from the Open Quantum Materials Database"}, "notes_on_the_results": {"notes": ["This tool's values are printed only as calculated, and are too unsure to count as results. In revPBE the least direct gap is only 0.26 eV, under our limit of 0.3 eV, below which the response to a field may not be converged.", "Electronic permittivity ε∞, with the ions held: 17.42 along b, and from 4.60 to 11.86 in the plane of a and c, with a mean of 11.29. Well below the gap and above the vibrations, the mean gives a refractive index of 3.360, and the birefringence is 2.029. In revPBE, whose gaps are usually too narrow, the least direct gap is only 0.26 eV, so the index and the figures that follow from it may be too large. In our tests r²SCAN's ε∞ was 7% above measurement in GaAs, but 29% in Cu₂O, whose band edge has d states.", "Born charges in e, as means over directions: Li1 +1.61 (principal values +1.15, +1.78 and +1.91), Li2 +1.12 (principal values +0.38, +1.23 and +1.75), Li3 +1.21 (principal values +0.65, +1.22 and +1.75), Ir +2.67 (principal values +0.84, +3.59 and +3.59), O1 −1.22 (principal values −1.71, −1.48 and −0.46), O2 −2.02 (principal values −3.48, −1.89 and −0.68).", "The static permittivity is too unsure to count as a result. A polar vibration, at 32i cm⁻¹, is too near zero to tell whether the crystal would distort, since for such a vibration a real frequency under 49 cm⁻¹ can't be told from an imaginary one. From the electrons and the real vibrations alone, the static permittivity would be 31.1 along b, and from 13.8 to 20.2 in the plane of a and c, with a mean of 21.7.", "Optical vibrations at Γ, without the longitudinal shift, run from 32i to 637 cm⁻¹, and number 33. The lowest one's kinetic energy is 95% Li, and the highest one's 99% O. With the field that a long polar wave brings, the highest frequency in any direction is 647 cm⁻¹, and that vibration's kinetic energy is 81% O.", "By site, the lowest vibration's kinetic energy is 68% Li3 and 24% Li1."], "on_the_method": {"caveats": ["This tool's values are printed only as calculated, and are too unsure to count as results.", "In revPBE, whose gaps are usually too narrow, the least direct gap is only 0.26 eV, so the index and the figures that follow from it may be too large.", "The static permittivity is too unsure to count as a result. A polar vibration, at 32i cm⁻¹, is too near zero to tell whether the crystal would distort, since for such a vibration a real frequency under 49 cm⁻¹ can't be told from an imaginary one."]}}, "run_times": {"this_calculation": ["Our DFT code, revPBE DFPT Γ-point phonons, permittivity and Born charges with their ground state (12 atoms, 384 k-points, further k-points of its own for the field's response): 2.0 min on 16 vCPUs (Intel Xeon).", "Our DFT code, revPBE DFPT Γ-point phonons with their ground state (12 atoms, 1,452 k-points): 56 s on 16 vCPUs (AMD EPYC).", "Together these used 47 vCPU-minutes."]}}